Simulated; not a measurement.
{"formula": "Mg2CdZnS4", "space_group": "I-42m", "property": "Bader charges", "method": {"name": "r²SCAN, with Bader's analysis of the density", "program": "our DFT code", "known_error": "In our tests on over 100 crystals, our DFT code's and VASP's mean charges of an element differed by 0.01 e in the median, and by about 0.3 e at most, in perchlorates, where our DFT code's match a calculation with all the electrons."}, "notes": ["A Bader charge is not an oxidation state: in a salt it's usually smaller, and in an alloy it also counts how the atoms share the space.", "Our own script averages the atoms' charges, and gives any maximum of the density on a bond between two like atoms of a non-metal or metalloid to those atoms.", "The remaining notes are on the crystal's structure and ground state.", "The gap in r²SCAN is typically 20 to 30% too narrow, by our tests."], "values": {"mean_charges_e": {"Mg": 1.68, "Cd": 0.93, "Zn": 0.97, "S": -1.31}, "mean_basin_volumes_Å3": {"Mg": 6.3, "Cd": 20.4, "Zn": 13.4, "S": 33.3}}, "structure": {"cell": {"a": 5.669, "c": 11.184}, "sites": [["Mg", "4d", 0, 0.5, 0.25], ["Cd", "2a", 0, 0, 0], ["Zn", "2b", 0, 0, 0.5], ["S", "8i", 0.2348, 0.2348, 0.3748]], "relaxed_in": "r²SCAN", "starting_structure": "a calculated one from the Alexandria database"}, "ground_state": {"method": "r²SCAN", "program": "our DFT code", "energy_above_hull_meV_per_atom": 22, "magnetic_order": "none"}, "run_times": {"this_property": ["Our DFT code, r²SCAN single point with Bader charges (8 atoms, 200 k-points): 13 s on 4 vCPUs (AMD EPYC)."]}}